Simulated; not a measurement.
{"formula": "Li6MgO4", "space_group": "P4_2/nmc", "property": "relaxed structure and formation energy", "method": {"name": "r²SCAN", "program": "dft", "known_error": "On oxides and halides in our tests, it missed measured formation enthalpies by 0.07 eV per atom and volumes by 1% on average. Its competing phases and elements may have used any of our builds. Put on one zero, their energies agreed within 0.13 meV per atom in nine of ten, but about one magnetic run in fifty ended in another state."}, "notes": ["A learned potential took the relaxation's first steps, and DFT finished it. No distortion of lower symmetry was looked for, except any that an order of spins or orbitals brings, so the crystal may be unstable against one.", "The hull is built from a list of measured and predicted phases of these elements, in the same method. Most of those were relaxed by a learned potential and then loosely by DFT, which in a few left the potential's cell as it was.", "A label such as Li1 counts that element's sites, in the structure's order.", "The formation energy is relative to bcc Li, hcp Mg and O₂ molecules.", "The gap in r²SCAN is typically 20 to 30% too narrow, by our tests."], "values": {"formation_energy_eV_per_atom": -2.143, "energy_above_hull_meV_per_atom": 19, "cohesive_energy_eV_per_atom": 4.19, "band_gap_eV": 5.36, "gap_is_direct": true, "least_direct_gap_eV": 5.36, "density_g_per_cm3": 2.21, "volume_Å3_per_atom": 8.88, "magnetic_order": "none", "dimensions_of_bonding": 3, "is_polar": false, "nearest_neighbours_Å": {"Li–O": 1.91, "Mg–O": 1.96}, "neighbours": {"Li1": "4 O (2 at 1.91 and 2 at 1.97 Å) [LiO₄ tetrahedron, angles 105 to 111°]", "Li2": "4 O (2 at 1.95 and 2 at 2.10 Å) [LiO₄ tetrahedron, angles 96 to 132°]", "Mg": "4 O at 1.96 Å [MgO₄ tetrahedron, angles 105 to 119°]", "O": "6 Li at 1.91 to 2.10 Å and 1 Mg at 1.96 Å"}, "shortest_distances_of_other_pairs_Å": {"Li–Li": 2.31, "Li–Mg": 2.6}, "lowest_mixture_of_other_formulas": [{"formula": "Li2O", "space_group": "Fm-3m", "share_of_atoms": 0.818, "formation_energy_eV_per_atom": -1.982, "structure_is_from": "the Materials Project"}, {"formula": "MgO", "space_group": "Fm-3m", "share_of_atoms": 0.182, "formation_energy_eV_per_atom": -2.973, "structure_is_from": "the Materials Project"}], "energy_above_that_mixture_meV_per_atom": 19}, "structure": {"origin_choice": 2, "cell": {"a": 6.508, "c": 4.613}, "sites": [["Li", "4d", 0.25, 0.25, 0.204], ["Li", "8f", 0.5329, 0.4671, 0.25], ["Mg", "2a", 0.75, 0.25, 0.75], ["O", "8g", 0.25, 0.0106, 0.465]], "relaxed_in": "r²SCAN", "before_relaxation": {"source": "a calculated one from the Alexandria database", "space_group": "P4_2/nmc", "origin_choice": 2, "cell": {"a": 6.604, "c": 4.692}, "sites": [["Li", "4d", 0.25, 0.25, 0.2017], ["Li", "8f", 0.5331, 0.4669, 0.25], ["Mg", "2a", 0.75, 0.25, 0.75], ["O", "8g", 0.25, 0.01, 0.4634]]}}, "notes_on_the_results": {"notes": ["Through its 4 O, Li1 shares edges with 6 Li, and corners with 8 Li (Li–O–Li 103 to 122°) and 4 Mg. Through its 4 O, Li2 shares edges with 4 Li and 1 Mg, and corners with 12 Li (Li–O–Li 93 to 165°) and 2 Mg. Through its 4 O, Mg shares edges with 4 Li, and corners with 16 Li.", "Learned potentials relaxed some other structures of this formula and put them higher, and DFT didn't calculate them. The nearest is in space group P6_3mc, and is estimated to lie about 140 meV per atom higher.", "The relaxed crystal is itself among the listed phases, one built by analogy with a form of Li₆ZnO₄.", "No moments survive from a start with parallel spins.", "The band gap is direct, at Γ."]}, "run_times": {"relaxation_and_ground_state": ["The learned potential PET-MAD, first guess at the structure, which DFT may not use (22 atoms): 11 s on 4 vCPUs (Intel Xeon).", "r²SCAN single point, 2 runs (22 atoms): 9 s (48 k-points, spin-polarised) and 12 s (200 k-points) on 4 vCPUs (Intel Xeon).", "r²SCAN relaxation (22 atoms, 48 k-points, 4 steps): 12 s on 4 vCPUs (Intel Xeon).", "r²SCAN single point with band energies (22 atoms, 48 k-points, bands at 60 k-points): 5 s on 16 vCPUs (Intel Xeon).", "r²SCAN single point with band energies (22 atoms, 48 k-points, bands at 3 k-points): 7 s on 4 vCPUs (Intel Xeon).", "Together these used 4.7 vCPU-minutes."]}}